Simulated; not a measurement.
{"series": "Core levels after a step on hydroxylated monoclinic HfO₂(001), with 7.6 bridging OH per nm²: MoO₂Cl₂ loses one Cl after another, the first as it arrives from the gas", "what_changes": "the number of ligands already lost", "about": "These values are gathered from the members' own records, and the series may have further members that aren't given here. A pair of members is compared in the methods that have both. The methods disagree on it if two put it in opposite orders, each by more than any stated margin, and it's otherwise too close to tell if one is within that margin. Signs are counted likewise. A percentage is null where the mean size is within the margin. Agreement between methods doesn't show that they're right.", "quantities": [{"quantity": "Mo 3d5/2 binding energy from the clean face's vacuum level, in eV", "methods_and_checks": ["Plane-wave PAW DFT in VASP 6.6.1, as the difference of total energies with and without a core hole, corrected on a surface for the hole's periodic images. Each functional takes the same structure, which r²SCAN+rVV10 in our DFT code relaxed, mostly from a learned potential's proposal. Each element's binding energies are tied to one measured line, so the functionals' agreement on their size shows little, and it's their changes between members that test them. The runs have a frozen core, and on our test molecules r²SCAN's 2p shifts of Al, Si, P and S were on average 6 to 7% larger than all-electron PySCF's, by up to 0.6 eV, and some metals' were off by as large a share or more. A small shift whose initial- and final-state parts nearly cancel can be off by a larger one. A member with unlike atoms of an element gives the sort that its note names. Unless the quantity names an element, that atom can be of another element from one member to the next, as the one that binds comes first. Outside metals each face has its own zero, its vacuum level, so a change of binding energy between faces includes that of their potentials, and spectra wouldn't show it as it stands. Members can differ in their site and coverage, and their own records have the known errors."], "members": [{"member": "0", "note": "3d5/2 of Mo in ClMoO2, bonded to 2 O and Cl, and to 3 O of the surface; its own record has a doubt; its sort is unchecked against measurements. Its energy was slow to settle, probably as electrons drifted into a level that the hole pulls down, so every functional's value may include some or all of that transfer.", "r²SCAN": 237.58, "HSE06": 238.41, "PBEsol": 237.02}, {"member": "1", "note": "3d5/2 of Mo in MoO2, bonded to 2 O, and to 3 O of the surface; its own record has a doubt; its sort is unchecked against measurements. Its energy was slow to settle, probably as electrons drifted into a level that the hole pulls down, so every functional's value may include some or all of that transfer.", "r²SCAN": 237.46, "HSE06": 238.29, "PBEsol": 236.94}], "agreement": {"margin": 0.1, "all methods": {"on_each_member's_sign": {"agree": 2, "disagree": 0}, "on_each_pair's_order": {"agree": 0, "disagree": 0, "too_close_to_tell": 1}}, "HSE06 against r²SCAN": {"on_each_member's_sign": {"agree": 2, "disagree": 0}, "on_each_pair's_order": {"agree": 1, "disagree": 0}, "mean_difference": 0.83, "mean_absolute_difference_as_percent_of_the_mean_size": 0.3, "mean_absolute_difference_in_changes_between_members_as_percent_of_their_mean_size": 0.0}, "PBEsol against r²SCAN": {"on_each_member's_sign": {"agree": 2, "disagree": 0}, "on_each_pair's_order": {"agree": 0, "disagree": 0, "too_close_to_tell": 1}, "mean_difference": -0.54, "mean_absolute_difference_as_percent_of_the_mean_size": 0.2, "mean_absolute_difference_in_changes_between_members_as_percent_of_their_mean_size": 33.3}}}, {"quantity": "O 1s binding energy from the clean face's vacuum level, in eV", "methods_and_checks": ["Plane-wave PAW DFT in VASP 6.6.1, as the difference of total energies with and without a core hole, corrected on a surface for the hole's periodic images. Each functional takes the same structure, which r²SCAN+rVV10 in our DFT code relaxed, mostly from a learned potential's proposal. Each element's binding energies are tied to one measured line, so the functionals' agreement on their size shows little, and it's their changes between members that test them. The runs have a frozen core, and on our test molecules r²SCAN's 2p shifts of Al, Si, P and S were on average 6 to 7% larger than all-electron PySCF's, by up to 0.6 eV, and some metals' were off by as large a share or more. A small shift whose initial- and final-state parts nearly cancel can be off by a larger one. A member with unlike atoms of an element gives the sort that its note names. Unless the quantity names an element, that atom can be of another element from one member to the next, as the one that binds comes first. Outside metals each face has its own zero, its vacuum level, so a change of binding energy between faces includes that of their potentials, and spectra wouldn't show it as it stands. Members can differ in their site and coverage, and their own records have the known errors."], "members": [{"member": "0", "note": "1s of O in ClMoO2, bonded to Mo, and to Hf of the surface; its sort is unchecked against measurements", "r²SCAN": 536.05, "HSE06": 536.12, "PBEsol": 536.1}, {"member": "1", "note": "1s of O in MoO2, bonded to Mo, and to Hf of the surface; its sort is unchecked against measurements", "r²SCAN": 535.61, "HSE06": 535.68, "PBEsol": 535.72}], "agreement": {"margin": 0.1, "all methods": {"on_each_member's_sign": {"agree": 2, "disagree": 0}, "on_each_pair's_order": {"agree": 1, "disagree": 0}}, "HSE06 against r²SCAN": {"on_each_member's_sign": {"agree": 2, "disagree": 0}, "on_each_pair's_order": {"agree": 1, "disagree": 0}, "mean_difference": 0.07, "mean_absolute_difference_as_percent_of_the_mean_size": 0.0, "mean_absolute_difference_in_changes_between_members_as_percent_of_their_mean_size": 0.0}, "PBEsol against r²SCAN": {"on_each_member's_sign": {"agree": 2, "disagree": 0}, "on_each_pair's_order": {"agree": 1, "disagree": 0}, "mean_difference": 0.08, "mean_absolute_difference_as_percent_of_the_mean_size": 0.0, "mean_absolute_difference_in_changes_between_members_as_percent_of_their_mean_size": 13.6}}}, {"quantity": "shift from the substrate's own line, of a surface atom that the species has changed, in eV", "methods_and_checks": ["Plane-wave PAW DFT in VASP 6.6.1, as the difference of total energies with and without a core hole, corrected on a surface for the hole's periodic images. Each functional takes the same structure, which r²SCAN+rVV10 in our DFT code relaxed, mostly from a learned potential's proposal. Each element's binding energies are tied to one measured line, so the functionals' agreement on their size shows little, and it's their changes between members that test them. The runs have a frozen core, and on our test molecules r²SCAN's 2p shifts of Al, Si, P and S were on average 6 to 7% larger than all-electron PySCF's, by up to 0.6 eV, and some metals' were off by as large a share or more. A small shift whose initial- and final-state parts nearly cancel can be off by a larger one. A member with unlike atoms of an element gives the sort that its note names. Unless the quantity names an element, that atom can be of another element from one member to the next, as the one that binds comes first. Outside metals each face has its own zero, its vacuum level, so a change of binding energy between faces includes that of their potentials, and spectra wouldn't show it as it stands. Members can differ in their site and coverage, and their own records have the known errors."], "members": [{"member": "0", "note": "1s of surface O bonded to 2 Hf, and to Mo of the species; the mean of 1 at -0.57 and 1 at 0.57 in r²SCAN; its sort is unchecked against measurements", "r²SCAN": 0.0, "HSE06": 0.03, "PBEsol": 0.0}, {"member": "1", "note": "4f7/2 of surface Hf bonded to 6 O, and to O of the species; its sort is unchecked against measurements", "r²SCAN": -0.03, "HSE06": -0.02, "PBEsol": -0.01}], "agreement": {"margin": 0.1, "all methods": {"on_each_member's_sign": {"agree": 0, "disagree": 0, "too_close_to_tell": 2}, "on_each_pair's_order": {"agree": 0, "disagree": 0, "too_close_to_tell": 1}}, "HSE06 against r²SCAN": {"on_each_member's_sign": {"agree": 0, "disagree": 0, "too_close_to_tell": 2}, "on_each_pair's_order": {"agree": 0, "disagree": 0, "too_close_to_tell": 1}, "mean_difference": 0.02, "mean_absolute_difference_as_percent_of_the_mean_size": null, "mean_absolute_difference_in_changes_between_members_as_percent_of_their_mean_size": null}, "PBEsol against r²SCAN": {"on_each_member's_sign": {"agree": 0, "disagree": 0, "too_close_to_tell": 2}, "on_each_pair's_order": {"agree": 0, "disagree": 0, "too_close_to_tell": 1}, "mean_difference": 0.01, "mean_absolute_difference_as_percent_of_the_mean_size": null, "mean_absolute_difference_in_changes_between_members_as_percent_of_their_mean_size": null}}}]}